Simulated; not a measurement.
{"material": "amorphous SiO₂/largely crystalline HfO₂ with an oxide layer of 50% Ce and 50% Ga", "family": "dipole layers between amorphous silica and largely crystalline hafnia", "design": {"dopant": "Ce", "codopant": "Ga", "share": 50}, "added_cations_1e14_per_cm2": {"Ce": 3.63, "Ga": 3.63}, "method": "Learned potentials made this structure. NEP89 quenched the two films, and PET-MAD relaxed them, and then, with every mass set to 25 u, melted the middle of the stack at 5000 K, held it at 3200 K for 4.5 ps, cooled it to 1400 K in 9 ps and then to 100 K, and relaxed it. r²SCAN at 500 eV (PAW, Γ point, dipole correction) then relaxed it for up to 12 steps, towards 0.12 eV/Å. Atoms tagged 0 stayed where the potentials put them, and those tagged 2 moved as one body. The undoped stacks' and crystalline oxides' values were calculated beforehand in the DFT code, with the same PAW files. A threshold shift is the vacuum step of a blank, which is the same stack with a layer of HfO₂, less this stack's.", "check_against_measurements": "This method missed its check: for six elements, differences between mean shifts were 0.32 V off, where 0.25 was allowed and predicting no change gives 0.44. That supports a large change's direction, and not its size. The other quantities are unchecked. No measured shift was compared for Ce. No measured shift was compared for Ga.", "limits": "There is no silicon channel, gate metal or fixed charge, and the layer was put at the interface by hand. The potentials have no explicit long-range electrostatics. PET-MAD's energies favour large dipoles more than r²SCAN's do, so it probably exaggerates differences between layers. The slab's free faces can set its gap. The melt's height is fixed by an assumed volume for each oxide, which the added thickness mostly repeats.", "note": "This is one small glass. Its step scatters from glass to glass by 0.6 to 1.2 V, depending on the layer, so only the mean of many is a prediction. A state's shares are as the DFT code divides it among the atoms, and another division would give other shares.", "zero_of_the_shifts": "The blank only adds HfO₂ to HfO₂, which should shift nothing, yet its vacuum step lies 0.26 ± 0.05 V from that of the stack with no layer, for an unknown cause. So the zero of these shifts is unsure by about that much, and those from the blank were mostly more negative than the measured ones. This layer's mean shift is negative from the blank and positive from the stack with no layer, so the calculation doesn't show which way it moves a threshold.", "threshold_shift_of_all_cells_V": {"mean": -0.253, "standard_error": 0.059, "cells": 126, "mean_from_the_stack_with_no_layer": 0.024}, "r2SCAN": {"vacuum_step_hafnia_less_silica_eV": -1.838, "slab_gap_eV": 1.369, "highest_filled_state_shares": {"O": 0.93, "Si": 0.02, "Hf": 0.01, "Ga": 0.0, "Ce": 0.04}, "lowest_empty_state_shares": {"O": 0.04, "Si": 0.0, "Hf": 0.0, "Ga": 0.0, "Ce": 0.96}, "threshold_shift_V": 0.178, "largest_force_left_eV_per_angstrom": 0.412, "dopants": {"Ce": {"effective_coordination_number": 4.3, "oxygen_bond_angstrom": 2.199, "share_of_its_oxygens_on_Si": 0.5, "share_of_its_oxygens_on_Hf": 0.5}, "Ga": {"effective_coordination_number": 4.32, "oxygen_bond_angstrom": 1.867, "share_of_its_oxygens_on_Si": 0.18, "share_of_its_oxygens_on_Hf": 0.82}}, "Si_O_Si_bridges": 41, "oxygens_on_one_Si": 14, "O_O_bonds": 0}, "structure_from_the_learned_potentials": {"cell_angstrom": [10.5, 10.5, 29.0], "elements": "O O O O O O Si O O O O Si O Si O O O O O O Si Si O O O Si O O Si Si O O Si O O O Si Si O O O Si O Si O Si O O O O O Si Si Si O O Si Si O Si O Si O Si O O O Si O O O Si O Hf Hf O O Hf O Hf Hf O O Hf O O Hf O O O O O Hf Hf Hf O O O O O O Hf O Hf O O O Hf O Hf O Hf Hf Hf O O Hf O O O O O O Hf O O O O O O O O Hf O O O Hf Hf O O Hf Hf O O O O O O Ga Ga Ga O O O Ce Ce O O Ce O O O O Ga O Ce", "tags": "0111001010010010101010111001010000101100101101000110011100100100110111011222112211222222211111112221222212221112211111212111122211211221212221111111111111111111111111", "positions_angstrom": [[5.513, 0.102, 5.562], [9.802, 0.714, 9.955], [7.655, 8.281, 11.392], [6.27, 6.614, 10.132], [1.048, 9.253, 6.325], [4.401, 6.578, 8.45], [4.342, 3.559, 9.696], [0.268, 1.223, 5.521], [7.884, 10.45, 12.659], [9.171, 1.807, 7.507], [7.974, 6.078, 5.392], [7.155, 3.249, 12.519], [6.774, 4.021, 6.371], [9.333, 6.546, 8.134], [6.573, 0.796, 15.402], [2.059, 8.61, 8.639], [10.015, 8.861, 11.775], [5.366, 3.629, 8.452], [9.356, 6.947, 9.723], [2.837, 3.448, 9.012], [5.252, 7.576, 9.331], [8.251, 4.642, 6.171], [4.484, 4.824, 10.746], [6.044, 6.344, 15.21], [6.914, 4.645, 11.755], [6.03, 10.327, 8.576], [4.247, 4.987, 6.408], [6.695, 10.465, 10.055], [10.263, 1.562, 8.659], [2.75, 8.888, 10.092], [8.074, 7.434, 7.58], [4.642, 2.486, 6.153], [9.298, 1.867, 5.887], [9.106, 3.44, 5.449], [1.255, 0.075, 12.648], [2.879, 0.58, 6.061], [6.867, 9.774, 11.55], [0.521, 5.256, 12.39], [4.71, 0.629, 8.035], [7.489, 8.835, 5.466], [5.782, 2.511, 13.055], [4.408, 0.924, 6.445], [1.176, 4.825, 10.944], [2.162, 7.099, 14.365], [7.22, 0.104, 7.522], [5.739, 5.672, 11.348], [5.75, 8.758, 8.339], [9.016, 5.047, 7.56], [2.831, 7.26, 6.505], [1.206, 8.327, 13.89], [1.911, 8.246, 11.332], [1.318, 0.357, 6.441], [1.547, 7.996, 7.232], [1.552, 3.43, 10.118], [8.28, 2.473, 11.683], [1.723, 2.33, 11.307], [7.268, 7.373, 6.146], [4.265, 6.544, 6.828], [5.362, 9.991, 12.134], [5.257, 3.793, 6.84], [1.049, 0.831, 7.978], [5.343, 7.303, 14.095], [5.643, 7.14, 6.186], [7.098, 10.354, 5.91], [4.652, 2.256, 10.585], [4.193, 8.198, 10.346], [0.276, 7.023, 7.514], [1.0, 8.993, 12.433], [5.44, 6.595, 12.64], [0.242, 3.024, 9.242], [8.124, 0.929, 5.249], [9.149, 7.571, 11.22], [2.143, 9.953, 19.903], [0.417, 1.861, 23.321], [0.417, 7.116, 23.319], [5.67, 3.014, 23.742], [7.984, 5.161, 17.721], [5.41, 3.078, 18.154], [9.171, 8.265, 23.744], [9.168, 9.701, 22.215], [0.504, 0.816, 19.565], [2.497, 7.023, 19.106], [2.162, 8.263, 23.745], [7.417, 7.117, 23.324], [7.416, 0.611, 21.734], [3.916, 0.611, 21.732], [2.167, 4.45, 22.222], [5.668, 8.265, 23.751], [9.168, 5.823, 23.692], [7.424, 2.56, 18.206], [5.432, 9.822, 20.11], [4.278, 1.338, 17.729], [7.802, 9.948, 14.659], [2.185, 8.199, 17.463], [7.474, 1.051, 19.628], [5.791, 4.589, 19.874], [7.42, 3.338, 21.928], [3.917, 5.863, 21.737], [0.42, 5.854, 21.739], [5.506, 7.064, 19.622], [0.419, 3.328, 21.93], [3.916, 7.114, 23.323], [5.664, 0.573, 23.689], [2.166, 9.698, 22.214], [9.342, 2.04, 19.686], [0.417, 8.578, 21.921], [2.17, 5.821, 23.694], [5.669, 4.454, 22.218], [3.668, 4.239, 18.284], [3.861, 0.669, 19.635], [9.096, 7.271, 19.792], [5.667, 9.702, 22.22], [9.171, 4.452, 22.221], [7.452, 6.022, 19.549], [2.309, 2.016, 19.851], [9.129, 4.729, 20.035], [0.419, 6.229, 19.576], [5.571, 3.412, 16.239], [2.165, 3.01, 23.75], [2.145, 9.983, 16.479], [3.918, 3.336, 21.933], [10.244, 10.438, 17.789], [2.087, 4.798, 20.21], [3.964, 5.756, 19.668], [7.296, 7.556, 18.056], [9.166, 0.571, 23.688], [3.918, 8.585, 21.934], [0.416, 0.604, 21.736], [7.752, 3.469, 14.074], [4.316, 8.824, 17.557], [7.416, 5.864, 21.74], [9.232, 9.986, 20.081], [9.003, 8.842, 18.356], [9.168, 3.013, 23.747], [5.665, 5.823, 23.692], [7.257, 10.066, 18.3], [7.418, 1.867, 23.317], [7.742, 6.612, 16.189], [7.416, 8.585, 21.933], [2.166, 0.568, 23.686], [3.916, 1.863, 23.318], [9.306, 3.51, 18.18], [3.734, 7.583, 14.25], [3.579, 0.961, 14.426], [1.688, 5.864, 13.406], [0.307, 7.803, 18.106], [9.697, 3.03, 16.154], [2.027, 6.942, 15.973], [5.813, 8.674, 18.692], [1.971, 3.543, 18.761], [9.395, 4.116, 14.703], [8.476, 8.56, 16.036], [2.954, 10.449, 10.354], [10.426, 3.926, 13.168], [10.044, 1.352, 11.944], [3.764, 1.006, 11.997], [9.579, 0.494, 14.659], [9.162, 5.825, 15.182], [4.377, 10.394, 15.865], [0.508, 4.784, 18.22], [9.79, 6.348, 12.148], [5.588, 1.865, 19.862], [6.085, 8.742, 14.414], [6.262, 2.56, 14.873], [0.783, 2.251, 17.965], [0.523, 1.019, 16.043]]}, "structure_after_r2SCAN": {"cell_angstrom": [10.5, 10.5, 29.0], "elements": "O O O O O O Si O O O O Si O Si O O O O O O Si Si O O O Si O O Si Si O O Si O O O Si Si O O O Si O Si O Si O O O O O Si Si Si O O Si Si O Si O Si O Si O O O Si O O O Si O Hf Hf O O Hf O Hf Hf O O Hf O O Hf O O O O O Hf Hf Hf O O O O O O Hf O Hf O O O Hf O Hf O Hf Hf Hf O O Hf O O O O O O Hf O O O O O O O O Hf O O O Hf Hf O O Hf Hf O O O O O O Ga Ga Ga O O O Ce Ce O O Ce O O O O Ga O Ce", "tags": "0111001010010010101010111001010000101100101101000110011100100100110111011222112211222222211111112221222212221112211111212111122211211221212221111111111111111111111111", "positions_angstrom": [[5.513, 0.102, 5.562], [9.792, 0.663, 9.918], [7.568, 8.229, 11.422], [6.262, 6.571, 10.088], [1.048, 9.253, 6.325], [4.401, 6.578, 8.45], [4.336, 3.522, 9.665], [0.268, 1.223, 5.521], [7.826, 10.417, 12.636], [9.171, 1.807, 7.507], [7.974, 6.078, 5.392], [7.019, 3.082, 12.295], [6.774, 4.021, 6.371], [9.333, 6.546, 8.134], [6.444, 0.564, 15.218], [2.059, 8.61, 8.639], [9.939, 8.834, 11.687], [5.366, 3.629, 8.452], [9.316, 6.932, 9.709], [2.837, 3.448, 9.012], [5.247, 7.578, 9.322], [8.251, 4.642, 6.171], [4.43, 4.783, 10.708], [5.81, 6.108, 15.032], [6.836, 4.594, 11.763], [6.03, 10.327, 8.576], [4.247, 4.987, 6.408], [6.656, 10.44, 10.072], [10.263, 1.562, 8.659], [2.737, 8.893, 10.085], [8.074, 7.434, 7.58], [4.642, 2.486, 6.153], [9.298, 1.867, 5.887], [9.106, 3.44, 5.449], [1.045, 0.107, 12.682], [2.879, 0.58, 6.061], [6.784, 9.738, 11.553], [0.445, 5.233, 12.285], [4.71, 0.629, 8.035], [7.489, 8.835, 5.466], [5.645, 2.394, 12.891], [4.408, 0.924, 6.445], [1.176, 4.862, 10.865], [2.005, 7.06, 14.329], [7.22, 0.104, 7.522], [5.691, 5.623, 11.274], [5.75, 8.758, 8.339], [9.016, 5.047, 7.56], [2.831, 7.26, 6.505], [1.061, 8.303, 13.836], [1.893, 8.31, 11.352], [1.318, 0.357, 6.441], [1.547, 7.996, 7.232], [1.565, 3.44, 10.111], [8.053, 2.35, 11.307], [1.758, 2.355, 11.304], [7.268, 7.373, 6.146], [4.265, 6.544, 6.828], [5.298, 9.96, 12.171], [5.257, 3.793, 6.84], [1.049, 0.831, 7.978], [5.162, 7.155, 13.985], [5.643, 7.14, 6.186], [7.098, 10.354, 5.91], [4.673, 2.216, 10.517], [4.18, 8.202, 10.336], [0.276, 7.023, 7.514], [0.885, 9.014, 12.392], [5.298, 6.568, 12.506], [0.213, 2.993, 9.31], [8.124, 0.929, 5.249], [9.066, 7.54, 11.193], [1.978, 9.409, 19.425], [0.262, 1.364, 22.901], [0.262, 6.619, 22.899], [5.515, 2.517, 23.322], [7.861, 4.778, 17.344], [5.266, 2.728, 17.822], [9.016, 7.768, 23.324], [9.013, 9.204, 21.795], [0.39, 0.375, 19.173], [2.254, 6.646, 18.839], [2.007, 7.766, 23.325], [7.262, 6.62, 22.904], [7.262, 0.115, 21.314], [3.762, 0.114, 21.312], [2.012, 3.953, 21.802], [5.513, 7.768, 23.332], [9.013, 5.326, 23.273], [7.261, 2.15, 17.843], [5.476, 9.414, 19.744], [4.124, 1.052, 17.303], [7.709, 9.695, 14.575], [1.787, 8.151, 17.494], [7.314, 0.59, 19.222], [5.609, 4.152, 19.48], [7.266, 2.841, 21.508], [3.762, 5.366, 21.317], [0.265, 5.357, 21.32], [5.299, 6.631, 19.192], [0.264, 2.832, 21.51], [3.762, 6.617, 22.904], [5.509, 0.077, 23.269], [2.011, 9.202, 21.794], [9.217, 1.555, 19.211], [0.262, 8.081, 21.501], [2.015, 5.324, 23.274], [5.514, 3.957, 21.798], [3.49, 3.85, 17.863], [3.805, 0.125, 19.129], [8.887, 6.818, 19.477], [5.512, 9.205, 21.8], [9.016, 3.955, 21.801], [7.275, 5.587, 19.176], [2.222, 1.482, 19.406], [8.969, 4.257, 19.623], [0.221, 5.703, 19.194], [5.525, 3.258, 15.962], [2.01, 2.514, 23.33], [2.166, 9.707, 16.125], [3.763, 2.84, 21.513], [10.503, 9.726, 17.473], [1.928, 4.293, 19.798], [3.735, 5.359, 19.248], [7.128, 7.163, 17.737], [9.011, 0.074, 23.268], [3.763, 8.088, 21.515], [0.262, 0.108, 21.316], [7.771, 3.058, 13.798], [4.086, 8.823, 17.553], [7.261, 5.367, 21.32], [9.065, 9.559, 19.666], [8.886, 8.378, 18.019], [9.013, 2.516, 23.327], [5.51, 5.326, 23.272], [7.165, 9.695, 17.809], [7.263, 1.371, 22.897], [7.589, 6.267, 15.881], [7.262, 8.088, 21.513], [2.011, 0.072, 23.266], [3.761, 1.367, 22.898], [9.14, 3.07, 17.778], [3.584, 7.548, 14.143], [3.318, 0.854, 14.343], [1.547, 5.812, 13.37], [0.038, 7.184, 17.762], [9.663, 2.706, 15.794], [1.918, 6.908, 15.915], [5.685, 8.258, 18.328], [1.856, 3.053, 18.352], [9.333, 3.867, 14.452], [8.392, 8.179, 15.786], [2.906, 10.458, 10.336], [10.349, 3.809, 12.897], [9.889, 1.415, 11.829], [3.695, 1.046, 11.954], [9.474, 0.158, 14.672], [9.005, 5.557, 14.828], [4.288, 10.071, 15.545], [0.374, 4.273, 17.834], [9.704, 6.305, 12.093], [5.411, 1.401, 19.45], [5.955, 8.545, 14.36], [6.228, 2.316, 14.674], [0.685, 1.748, 17.541], [0.685, 0.674, 15.604]]}, "run_times": ["melt and quench of 2 cells with the learned potential PET-MAD, 64 runs (166 atoms): 2,570 to 5,156 s each on 4 vCPUs (AMD EPYC, Intel Xeon).", "r²SCAN relaxation, 128 runs (166 atoms): 388 to 4,850 s each on 16 vCPUs (AMD EPYC, Intel Xeon).", "HSE06 single point, 4 runs (166 atoms): 879 to 1,239 s each on 16 vCPUs (AMD EPYC, Intel Xeon)."]}